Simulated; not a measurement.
{"formula": "Ra2LuIrO6", "space_group": "Fm-3m", "property": "band gap", "method": {"name": "HSE06, without phonons or spin–orbit coupling", "program": "dft", "known_error": "In our one test on a magnet of a 4d or 5d metal HSE06's gap was about 2 eV wider than the measured one, and in 44 magnetic insulators of 3d metals it missed by 0.7 eV on average."}, "notes": ["The least direct gap is taken within one spin.", "HSE06's band edges were sought on its k-mesh, at points where the ground state's bands lie at or near their edges, and where its own levels pointed to a narrower gap. So a place that symmetry doesn't fix is usually taken from those bands, and is only rough.", "HSE06 with spin–orbit coupling isn't set up here for magnets.", "Spin–orbit coupling, which is left out, may change this gap.", "An atomic sphere holds only a third to three quarters of a 4d or 5d ion's spin.", "Coordinates of k are in the reciprocal axes of the conventional cell.", "The remaining notes are on the crystal's structure and ground state.", "Nearly all the compounds of Ra from which the hull is built are copies of like elements' compounds, so a missing competing phase is likelier than usual.", "Without a U, r²SCAN can turn an insulating oxide or halide with moments into a metal.", "The magnetic orders were compared without spin–orbit coupling, which is strong on Ir, and can change which is lowest.", "r²SCAN can give a metal moments that are too large, or that the real one lacks, and can choose the wrong order."], "caution": "Some of these results are doubtful; see the notes after them.", "structure": {"cell": {"a": 8.374}, "sites": [["Ra", "8c", 0.25, 0.25, 0.25], ["Lu", "4a", 0, 0, 0], ["Ir", "4b", 0.5, 0.5, 0.5], ["O", "24e", 0.2629, 0, 0]], "relaxed_in": "r²SCAN", "starting_structure": "a guess, made by putting other elements into another crystal's structure, with its cell estimated from like compounds, by learned potentials and a fit to DFT's volumes"}, "values": {"band_gap_eV": 0.89, "gap_type": "indirect", "valence_top_at": "L", "conduction_bottom_at": "Γ", "least_direct_gap_eV": 1.13, "least_direct_gap_at": "near k = (0.44, 0.23, 0.19)", "band_gap_with_spin_orbit_eV": null, "sizes_of_the_largest_moments_within_atomic_spheres_μB": {"Ir": 0.92, "O": 0.11}}, "ground_state": {"method": "r²SCAN", "program": "dft", "energy_above_hull_meV_per_atom": 0, "band_gap_eV": 0.0, "band_gap_with_spin_orbit_eV": 0.0, "magnetic_order": "ferromagnetic"}, "notes_on_the_results": {"notes": ["Both edges belong to the minority spin.", "HSE06's state is the lower of two that were found with the d or f orbitals filled differently, by 21 meV per atom.", "HSE06 can hold up moments and open a false gap in a compound of a 4d or 5d metal that is really a metal, as many ruthenates and molybdates are.", "The structure was relaxed as a metal's, since r²SCAN leaves it no gap.", "The remaining notes are on the crystal's structure and ground state.", "The Ir ions lie on a symmetry axis and, by a rough count from the net moment, may have their d level partly filled. Uniform strains that split it led to no clearly lower state, but no run started from a Jahn–Teller distortion that alternates from ion to ion. So r²SCAN could have missed a gap that needs such a distortion, or an order of the orbitals or charges.", "By the formula's charges, its Ir has four 5d electrons, and in an octahedron spin–orbit coupling usually leaves such an ion with no moment (J = 0). So the real crystal may well have no moments on Ir, and no order of them. In our tests K₂OsBr₆ and Ba₂YIrO₆ kept their moments even with the coupling, though both are really non-magnetic (Warzanowski et al., doi:10.1103/PhysRevB.108.125120, 2023; and Hammerath et al., arXiv:1707.06027, 2017)."]}, "run_times": {"this_property": ["HSE06 single point with band energies (10 atoms, 5×5×5 k-mesh, bands at 6 k-points, spin-polarised): 11 min on 32 vCPUs (Intel Xeon).", "PBEsol+U single point, 4 runs (10 atoms, 16 k-points, spin-polarised): 7 to 17 s each on 4 vCPUs (Intel Xeon), summing to 50 s.", "PBEsol+U search for the lowest filling of the orbitals (10 atoms, 16 k-points, spin-polarised, light settings): 3.2 min on 4 vCPUs (Intel Xeon).", "HSE06 single point with band energies, 4 runs (10 atoms, 5×5×5 k-mesh, spin-polarised): from 57 s (bands at 6 k-points) to 86 s (bands at 15 k-points) on 32 vCPUs (Intel Xeon), summing to 4.6 min.", "Together these used 8.4 vCPU-hours."]}}